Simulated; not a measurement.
{"formula": "Ag9ZnGa2", "space_group": "P4/mmm", "property": "plasma frequency and Fermi velocity", "method": {"name": "r²SCAN", "program": "The DFT code and BoltzTraP2 26.3.1", "known_error": "In our tests on 28 metals, its plasma frequencies missed the measured ones by 13% in the median and were mostly too high, most of all in the magnets Fe and FeSn, at 1.7 and 2.6 times the measured."}, "notes": ["BoltzTraP2 interpolated the bands from 4416 irreducible k-points. The sums over the Fermi surface are at 300 K, without spin–orbit coupling. The plasma frequency is Drude's, unscreened. All electrons are taken to have one mean free path λ, which isn't calculated. Correlations that make electrons heavier are left out."], "values": {"plasma_frequency_eV": 7.35, "rms_fermi_velocity_1e5_m_per_s": 10.9, "resistivity_times_mean_free_path_1e-16_ohm_m2": 10.4, "lowest_plasma_frequency_eV": 6.93, "highest_plasma_frequency_eV": 7.55, "resistivity_times_mean_free_path_along_best_axis_1e-16_ohm_m2": 9.84, "resistivity_times_mean_free_path_along_worst_axis_1e-16_ohm_m2": 11.7}, "structure": {"cell": {"a": 4.055, "c": 12.239}, "sites": [["Ag", "1a", 0, 0, 0], ["Ag", "2e", 0, 0.5, 0.5], ["Ag", "2g", 0, 0, 0.3319], ["Ag", "4i", 0, 0.5, 0.1643], ["Zn", "1c", 0.5, 0.5, 0], ["Ga", "2h", 0.5, 0.5, 0.3322]], "relaxed_in": "r²SCAN", "starting_structure": "a calculated one from the Alexandria database"}, "ground_state": {"method": "r²SCAN", "program": "dft", "energy_above_hull_meV_per_atom": 36, "magnetic_order": "none"}, "notes_on_the_results": {"notes": ["The plasma frequency is 7.55 eV in the ab plane and 6.93 along c, with a root mean square of 7.35. On their own k-mesh, these sums have 0.29 states per eV and atom at the Fermi level.", "The resistivity times λ is 9.84 × 10⁻¹⁶ Ω m² in the ab plane and 11.7 along c, with a harmonic mean of 10.4."]}, "run_times": {"this_property": ["r²SCAN single point with band energies (12 atoms, 256 k-points, bands at 50 k-points): 26 s on 4 vCPUs (AMD EPYC).", "r²SCAN single point with band energies, 17 runs (12 atoms, 256 k-points): from 9 s (bands at 112 k-points) to 40 s (bands at 736 k-points) on 16 vCPUs, summing to 6.3 min.", "BoltzTraP2, band interpolation and Boltzmann transport, 5 runs (12 atoms, 8 bands): from 12 s (50 irreducible k-points) to 35 s (1,683 irreducible k-points) on 4 vCPUs (Intel Xeon), summing to 1.7 min.", "BoltzTraP2, band interpolation and Boltzmann transport (12 atoms, 8 bands, 4,416 irreducible k-points): 1.9 min on 32 vCPUs (Intel Xeon).", "Together these used 2.8 vCPU-hours."]}}